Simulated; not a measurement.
{"formula": "V5As4", "space_group": "I4/m", "property": "orbital make-up of the electronic states", "method": {"name": "r²SCAN, with Löwdin's projections of the states", "program": "our DFT code", "known_error": "In our tests on 61 crystals, our DFT code and VASP agreed within 0.05 eV on a centre and 1 point on a share nine times in ten, but another choice of orbitals often changes a share by 10 to 60% of itself, and typically moves a centre by 0.1 eV, or by 0.3 for an early metal's d and 0.7 for a metal's p."}, "notes": ["Our DFT code projects the states on free atoms' orbitals, made orthogonal by Löwdin's method, and our own script averages over energy, so counts and shares are approximate.", "A shell's centre is the mean energy of the middle 80% of its filled states, over all its element's atoms, and its marks are the means around their 10% and 90% points. Its count includes its share of the bonds, so a formally empty shell has one too.", "Energies are from the Fermi level, and states are counted down to −17 eV. A shell may have gaps between its marks, so its centre is a mean and needn't be a level. Weight in a distant band can pull a mark far out, and the centre too.", "Densities of states are of both spins, and are converged to about 5%, except beside narrow peaks and in dips. Those at the Fermi level are averaged over about 0.1 eV, so beside a steep edge they take in its tail.", "The rest of the states lies in shells that aren't named, such as most elements' outer s, or in no orbital, as between the atoms. Most metals' empty p shells aren't projected on, so their neighbours' counts and shares take in part of that weight."], "caution": "The crystal's structure or ground state is in some doubt; see the notes after the results.", "values": {"filled_shells": {"V 3d": {"electrons_per_atom": 4.0, "centre_eV": -1.85, "lower_mark_eV": -4.8, "upper_mark_eV": -0.4}, "As 4s": {"electrons_per_atom": 1.6, "centre_eV": -11.45, "lower_mark_eV": -12.6, "upper_mark_eV": -7.1}, "As 4p": {"electrons_per_atom": 3.6, "centre_eV": -3.65, "lower_mark_eV": -5.7, "upper_mark_eV": -1.6}}, "states_at_the_fermi_level_per_eV_per_atom": 0.49, "mean_states_per_eV_per_atom_in_ranges_from_the_fermi_level": {"−1.5 to 0 eV": 0.82, "−0.3 to 0 eV": 0.5, "0 to 0.3 eV": 0.5, "0 to 1.5 eV": 0.74}, "shares_at_the_fermi_level_percent": {"V 3d": 87, "As 4p": 8, "As 4s": 1, "the rest": 4}, "states_at_the_fermi_level_per_eV_per_atom_of_its_element": {"V 3d": 0.76, "As 4s": 0.008, "As 4p": 0.093}}, "structure": {"cell": {"a": 9.282, "c": 3.242}, "sites": [["V", "2a", 0, 0, 0], ["V", "8h", 0.3078, 0.3763, 0], ["As", "8h", 0.0585, 0.2814, 0]], "relaxed_in": "r²SCAN", "starting_structure": "a calculated one from the Open Quantum Materials Database"}, "ground_state": {"method": "r²SCAN", "program": "our DFT code", "energy_above_hull_meV_per_atom": 36, "magnetic_order": "antiferromagnetic", "kind_of_order_is_decided_in_this_method": false}, "notes_on_the_results": {"notes": ["Within 1.5 eV of the Fermi level the density of states, per eV and atom and averaged over about 0.1 eV, is highest (1.36) at the upper end of that range. Within 1.5 eV of the Fermi level it is lowest (0.44) at −0.10 eV.", "The remaining notes are on the crystal's structure and ground state.", "The magnetic order is undecided, since the lowest states are too close to rank with confidence. DFT often gives a metal weak moments that the real one lacks, so this one's may not be real."]}, "run_times": {"this_property": ["Our DFT code, r²SCAN single point with density of states (9 atoms, 12×12×12 k-mesh, 21×21×21 k-mesh for the density of states, spin-polarised): 13 min on 16 vCPUs (AMD EPYC)."]}}